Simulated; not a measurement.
{"formula": "C7H8O2S", "space_group": "P2_1/c", "property": "vacancy", "of": {"defect": "O vacancy", "site": ["O", "4e", 0.04, 0.599, 0.1815], "charge": 0}, "method": {"name": "r²SCAN+rVV10 supercell, relaxed in a fixed cell", "program": "dft", "known_error": "In 25 pure metals the vacancy's energy was 0.3 eV from the measured one on average and up to 1.1 eV off, and O's in twelve oxides 0.8 eV and up to 1.9; no alloy or metallic compound was checked, and of magnetic compounds only two oxides, whose O vacancies were 0.3 and 0.9 eV too high."}, "notes": ["It is in a supercell of 144 atoms that repeats every 10.4 Å.", "In the compound the chemical potential of O is at most its element's, and wherever it is lower, the vacancy costs less by as much.", "Only the neutral defect was calculated, though in a crystal with a gap a charged one may cost less.", "An element's sites are numbered in the order in which the structure lists them.", "The remaining notes are on the crystal's structure and ground state.", "In a crystal of molecules, the gap in r²SCAN+rVV10 was typically 35 to 45% narrower than by G₀W₀ in our tests."], "structure": {"cell": {"a": 7.989, "b": 8.964, "c": 10.316, "beta": 111.83}, "sites": [["C", "4e", 0.0305, 0.238, 0.1234], ["C", "4e", 0.291, 0.6344, 0.7587], ["C", "4e", 0.3089, 0.7489, 0.8543], ["C", "4e", 0.3822, 0.1838, 0.5196], ["C", "4e", 0.3981, 0.069, 0.614], ["C", "4e", 0.4388, 0.5441, 0.7756], ["C", "4e", 0.4706, 0.7255, 0.4654], ["H", "4e", 0.0783, 0.1697, 0.6965], ["H", "4e", 0.0345, 0.72, 0.9828], ["H", "4e", 0.1401, 0.1625, 0.1292], ["H", "4e", 0.1642, 0.6168, 0.6721], ["H", "4e", 0.2546, 0.2031, 0.4349], ["H", "4e", 0.2824, -0.0011, 0.6017], ["H", "4e", 0.427, 0.0451, 0.2017], ["H", "4e", 0.4816, 0.6348, 0.5373], ["O", "4e", 0.04, 0.599, 0.1815], ["O", "4e", 0.1842, 0.5066, 0.4249], ["S", "4e", 0.1234, 0.6317, 0.3296]], "relaxed_in": "r²SCAN+rVV10", "starting_structure": "a measured one from the Crystallography Open Database"}, "values": {"formation_energy_with_its_atom_put_in_its_element_eV": 2.45, "the_same_with_no_atom_moved_eV": 2.63, "element_as": "O₂ molecules", "change_of_net_moment_muB": 0.0}, "ground_state": {"method": "r²SCAN+rVV10", "program": "dft", "energy_above_hull_meV_per_atom": 194, "magnetic_order": "none"}, "notes_on_the_results": {"notes": ["Of the sites that DFT relaxed, the cheapest is O1.", "Relaxing moves the nearest atom, S, by 0.24 Å inwards.", "The crystal's gap in r²SCAN+rVV10 is 4.44 eV, and the vacancy leaves 2.0 electrons in it, about 0.7 eV above the valence band.", "A learned potential (PET-OMat) gave DFT its first guesses. It also pushed the atoms around this vacancy to look for other minima, and the lowest that it reached in that way led DFT to the same energy as another starting structure. Also relaxed: O2, 0.05 eV higher (its largest move is H's 0.28 Å and its highest filled level lies about 0.7 eV above the valence band).", "The remaining notes are on the crystal's structure and ground state.", "Its volume ends 8% smaller than in the measured structure from which it began. The calculation leaves out thermal and zero-point expansion."]}, "run_times": {"this_property": ["Choice of a supercell: 2 s on 16 vCPUs (AMD EPYC).", "The learned potential PET-OMat, relaxations of a supercell with a vacancy (143 atoms, 2 defect positions): 6.2 min on 16 vCPUs (Intel Xeon).", "r²SCAN+rVV10 relaxation in a fixed cell, 5 runs (9 k-points): from 32 s (143 atoms, 7 steps) to 55 s (143 atoms, 9 steps) on 16 vCPUs, summing to 3.7 min.", "r²SCAN+rVV10 single point, 14 runs: from 9 s (72 atoms, 18 k-points) to 91 s (143 atoms, 9 k-points, spin-polarised) on 16 vCPUs, summing to 9.6 min.", "Together these used 5.2 vCPU-hours.", "Its runs, timed or not, include those on the perfect crystal, but not any shared ones behind its element's energy."]}}